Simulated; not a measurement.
{"formula": "CdP2", "space_group": "P4_32_12", "property": "point defect", "of": {"defect": "Si on P's site", "site": ["P", "8b", 0.1925, 0.7147, 0.4348]}, "method": {"name": "r²SCAN supercell at one k-point, searched from several starting structures in PBEsol, corrected for its size, and set against HSE06's band edges", "program": "VASP 6.6.1, with our DFT code for the band edges and the permittivity, and pydefect 0.10.1 for the correction", "known_error": "Twenty-four acceptors' levels were 0.26 eV from measured ones on average, and mostly too deep; formation energies were 0.5 eV off for Schottky and Frenkel pairs, nearly all in halides, and a like calculation of neutral oxygen vacancies was 0.8 eV off."}, "notes": ["The remaining notes are on the crystal's structure and ground state.", "The gap in r²SCAN is typically 20 to 30% too narrow, by our tests."], "caution": "Some of these results are doubtful; see the notes after them.", "structure": {"cell": {"a": 5.317, "c": 19.838}, "sites": [["Cd", "8b", 0.1264, 0.3477, 0.2016], ["P", "8b", 0.0202, 0.0231, 0.626], ["P", "8b", 0.1925, 0.7147, 0.4348]], "relaxed_in": "r²SCAN", "starting_structure": "a calculated one from the Materials Project"}, "values": {"host_band_gap_eV": 2.14, "stable_charges": [1, 0, -1], "transition_levels": [{"charges": "+1/0", "above_valence_band_eV": 0.27, "below_conduction_band_eV": 1.88}, {"charges": "0/-1", "above_valence_band_eV": 0.73, "below_conduction_band_eV": 1.41}], "formation_energy_with_fermi_level_at_valence_band_top_eV": {"+1": 1.26, "0": 1.53, "-1": 2.26}, "formation_energy_with_fermi_level_in_mid_gap_eV": 1.19, "growth_for_these_energies": {"favours_the_defect": "most", "chemical_potentials_from_elements_at_0_K_eV": {"Si": -0.55, "P": -0.27}, "in_equilibrium_with": ["solid Cd₃P₂ from the Materials Project", "solid CdSiP₂ from the Materials Project"]}, "unpaired_electrons": {"+1": 0, "0": 1, "-1": 0}, "capture_of_a_carrier": {"charge_before": 0, "captures": "electron", "zero_phonon_line_eV": 1.41, "relaxation_energy_eV": 0.16, "mean_phonon_energy_meV": 31, "huang_rhys_factor": 5.2, "classical_barrier_to_nonradiative_capture_eV": 2.44, "emission_peak_if_radiative_eV": 1.25, "emission_width_at_300_K_eV": 0.23}}, "ground_state": {"method": "r²SCAN", "program": "our DFT code", "energy_above_hull_meV_per_atom": 0, "magnetic_order": "none"}, "notes_on_the_results": {"notes": ["Charges from +1 to −1 were calculated, in a supercell of 96 atoms whose images lie 10.6 Å apart. There, at one mean-value k-point, away from Γ, VASP relaxed seven defect structures with PBEsol, and then, with r²SCAN, the best at each charge that the defect held. A relaxation stops, often at its first step in the second functional, once it is predicted to gain under 4 meV more in the first or 8 meV in the second, and that gain is counted. One that runs out of steps may have up to 50 meV left. The size correction (after Kumagai and Oba) uses a static permittivity of 10.4 to 10.8 by axis. Of two sites it is on the one that is lowest at a charge of −1, by 0.07 eV in PBEsol. Its other charges were started only there, and on another site its levels may differ.", "Aligned by the mean electrostatic potential, HSE06's valence-band top lies 0.28 eV below r²SCAN's, and its conduction-band bottom 0.20 eV above r²SCAN's, whose gap is 1.67 eV with the supercell's settings. Unless it is said below, a deep level stays put while those edges move, so its depth changes by that edge's shift.", "At a charge of −1, it has 2 P at 2.24 Å and 2 Cd at 2.51 to 2.55 Å, where P had 2 P at 2.17 to 2.22 Å and 2 Cd at 2.55 to 2.60 Å. At a charge of 0, with one unpaired electron, it has 2 P at 2.23 Å and 2 Cd at 2.60 Å, where P had 2 P at 2.17 to 2.22 Å and 2 Cd at 2.55 to 2.60 Å. At a charge of +1, it has 2 P at 2.22 Å and 2 Cd at 2.61 to 2.75 Å, where P had 2 P at 2.17 to 2.22 Å and 2 Cd at 2.55 to 2.60 Å.", "At a charge of 0 the defect can capture an electron from the conduction-band bottom, which frees 1.41 eV. The atoms then move, by 2.3 amu^½ Å in mass-weighted distance, and give 0.16 eV to phonons, so the emission peaks at 1.25 eV. Of that relaxation, 0.02 eV is the correction for the cell's size, mostly for the ions' polarisation beyond it. The motion and its forces are only those within the cell. By the forces that set off that motion, the phonons' mean energy is 31 meV, and so the Huang–Rhys factor is 5.2. That makes the band 0.17 eV wide at half its height in the cold, and 0.23 eV at 300 K. The two states' parabolas cross 2.4 eV up, which is the classical barrier to capture without light. Any error in HSE06's gap passes into these energies. Stiff modes rule the phonons' mean energy, so the Huang–Rhys factor is a lower bound. In our tests in GaN, this method's emission peaks were 0.15 to 0.9 eV too low.", "The level (+1/0) lies inside r²SCAN's own valence band, and would leave the gap if it moved with that edge to HSE06's. Only the nearest neighbours are listed, so longer bonds may be left out."]}, "run_times": {"this_property": ["Our DFT code, r²SCAN single point (24 atoms, 18 k-points): 18 s on 4 vCPUs (AMD EPYC).", "Our DFT code, HSE06 single point with band energies (24 atoms, 18 k-points, bands at 4 k-points): 2.9 min on 16 vCPUs (AMD EPYC).", "Our DFT code, r²SCAN single point with band energies (24 atoms, 36 k-points, bands at 4 k-points): 22 s on 4 vCPUs (AMD EPYC).", "Our DFT code, r²SCAN DFPT Γ-point phonons, permittivity and Born charges with their ground state (24 atoms, 32 k-points, further k-points of its own for the field's response): 2.2 min on 16 vCPUs (AMD EPYC).", "pydefect, finite-size charge corrections, 9 runs: 2 to 4 s each on 4 vCPUs (AMD EPYC), summing to 27 s.", "Its runs, timed or not, include those on the perfect crystal, and any on an element, but not those behind its hull of competing phases."]}}